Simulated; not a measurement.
{"formula": "CaMoSiO5", "space_group": "C2/c", "property": "magnetic ground state among collinear orders", "method": {"name": "r²SCAN+U (U = 2.7 eV on Mo)", "program": "dft", "known_error": "On oxides and halides with a U in our tests, it told rightly whether a magnet has a net moment or is an antiferromagnet in 158 of 184, missed measured ordered moments by 0.3 μB on average, and gave an order to 10 of 11 that really have none. Its competing phases and elements may have used one too. Put on one zero, their energies agreed within 0.13 meV per atom in nine of ten, but about one magnetic run in fifty ended in another state."}, "notes": ["The moments are spins alone, and a site's is that within a sphere whose radius is about 0.4 of its atom's shortest bond. That holds only a third to three quarters of a 4d or 5d ion's spin.", "A label such as O1 counts that element's sites, in the structure's order.", "The gap in r²SCAN+U may be too narrow, but a U on Mo or W can also open a gap in a crystal that is really a metal."], "caution": "Some of these results are doubtful; see the notes after them.", "structure": {"cell": {"a": 6.664, "b": 8.866, "c": 7.207, "beta": 114.07}, "sites": [["Ca", "4e", 0, 0.3335, 0.25], ["Mo", "4a", 0, 0, 0], ["Si", "4e", 0, 0.681, 0.25], ["O", "4e", 0, 0.0755, 0.25], ["O", "8f", 0.109, 0.2167, 0.6261], ["O", "8f", 0.1786, 0.4346, 0.9099]], "relaxed_in": "r²SCAN+U (U = 2.7 eV on Mo)", "starting_structure": "a calculated one from the Alexandria database"}, "values": {"magnetic_order": "antiferromagnetic", "kind_of_order_is_decided_in_this_method": true, "net_moment_μB_per_formula_unit": 0.0, "site_moments_μB": {"Mo": [1.08, -1.08], "O1": [0.04, -0.04]}, "list_of_orders": [{"order": "the ground state's order (spins opposed in none of the Mo–Mo pairs at 3.60 Å and all at 5.55 Å)", "energy_meV_per_magnetic_atom": -2.5}, {"order": "spins opposed in none of the Mo–Mo pairs at 3.60 Å and half at 5.55 Å", "energy_meV_per_magnetic_atom": -1.5}, {"order": "parallel spins", "energy_meV_per_magnetic_atom": 0}, {"order": "spins opposed in half of the Mo–Mo pairs at 3.60 Å and all at 5.55 Å", "energy_meV_per_magnetic_atom": 25}, {"order": "spins opposed in all of the Mo–Mo pairs at 3.60 Å and all at 5.55 Å", "energy_meV_per_magnetic_atom": 56}]}, "ground_state": {"method": "r²SCAN+U", "program": "dft", "energy_above_hull_meV_per_atom": 18}, "notes_on_the_results": {"notes": ["By their coarse meshes of k-points, the list's energies can be several meV off.", "Spins are parallel out to 3.60 Å, and opposed in all of the Mo–Mo pairs at 5.55 Å and in all at 5.83 Å. The spins form alternating (010) layers, 4.4 Å apart.", "This is the lowest state found from ten collinear starts. The list's distances and energies, per Mo, are from rougher runs with fewer k-points, on the structure relaxed from parallel spins. With the full k-points, and relaxed only where that promised a gain, this state lies 2.5 meV per Mo below parallel spins. Relaxing this order promised next to no gain, so its structure is the one to which the parallel start relaxed. The list leaves out further states, from +27 up.", "The electrons with a U may settle in several states, and this is the lowest that a search found in this cell."]}}